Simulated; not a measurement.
{"material": "amorphous SiO₂/largely crystalline HfO₂ with an oxide layer of Sn", "family": "dipole layers between amorphous silica and largely crystalline hafnia", "design": {"dopant": "Sn", "codopant": null, "share": 50}, "added_cations_1e14_per_cm2": {"Sn": 7.26}, "method": "Learned potentials made this structure. NEP89 quenched the two films, and PET-MAD relaxed them, and then, with every mass set to 25 u, melted the middle of the stack at 5000 K, held it at 3200 K for 4.5 ps, cooled it to 1400 K in 9 ps and then to 100 K, and relaxed it. r²SCAN at 500 eV (PAW, Γ point, dipole correction) then relaxed it for up to 12 steps, towards 0.12 eV/Å. Atoms tagged 0 stayed where the potentials put them, and those tagged 2 moved as one body. The undoped stacks' and crystalline oxides' values were calculated beforehand in the DFT code, with the same PAW files. A threshold shift is the vacuum step of a blank, which is the same stack with a layer of HfO₂, less this stack's.", "check_against_measurements": "This method missed its check: for six elements, differences between mean shifts were 0.32 V off, where 0.25 was allowed and predicting no change gives 0.44. That supports a large change's direction, and not its size. The other quantities are unchecked. No measured shift was compared for Sn.", "limits": "There is no silicon channel, gate metal or fixed charge, and the layer was put at the interface by hand. The potentials have no explicit long-range electrostatics. PET-MAD's energies favour large dipoles more than r²SCAN's do, so it probably exaggerates differences between layers. The slab's free faces can set its gap. The melt's height is fixed by an assumed volume for each oxide, which the added thickness mostly repeats.", "note": "This is one small glass. Its step scatters from glass to glass by 0.6 to 1.2 V, depending on the layer, so only the mean of many is a prediction. A state's shares are as the DFT code divides it among the atoms, and another division would give other shares.", "zero_of_the_shifts": "The blank only adds HfO₂ to HfO₂, which should shift nothing, yet its vacuum step lies 0.26 ± 0.05 V from that of the stack with no layer, for an unknown cause. So the zero of these shifts is unsure by about that much, and those from the blank were mostly more negative than the measured ones. This layer's mean shift is negative from the blank and positive from the stack with no layer, so the calculation doesn't show which way it moves a threshold.", "threshold_shift_of_all_cells_V": {"mean": -0.005, "standard_error": 0.066, "cells": 121, "mean_from_the_stack_with_no_layer": 0.246}, "r2SCAN": {"vacuum_step_hafnia_less_silica_eV": -2.0, "slab_gap_eV": 3.185, "highest_filled_state_shares": {"O": 0.96, "Si": 0.01, "Hf": 0.02, "Sn": 0.01}, "lowest_empty_state_shares": {"O": 0.61, "Si": 0.02, "Hf": 0.04, "Sn": 0.33}, "threshold_shift_V": 0.304, "largest_force_left_eV_per_angstrom": 0.102, "dopants": {"Sn": {"effective_coordination_number": 4.76, "oxygen_bond_angstrom": 2.012, "share_of_its_oxygens_on_Si": 0.27, "share_of_its_oxygens_on_Hf": 0.63}}, "Si_O_Si_bridges": 43, "oxygens_on_one_Si": 11, "O_O_bonds": 0}, "structure_from_the_learned_potentials": {"cell_angstrom": [10.5, 10.5, 29.0], "elements": "O O O O O Si Si O O O O O O O Si O O Si O O O Si Si Si Si O O Si O O O Si O Si O O O O O O O Si O O O Si O Si O O Si Si O O Si O Si O O Si Si O O O Si O Si O O Si O Si O O O O Hf Hf O Hf Hf O O O O O O O O Hf O O Hf Hf O Hf O Hf Hf O O O Hf O Hf Hf O Hf O Hf O O O O Hf O Hf Hf O Hf O Hf O Hf O O O O O O O O O O O O O O O Hf Hf Hf O O Sn Sn O O O O O Sn O Sn Sn Sn O O O O Sn O Sn O O O O O", "tags": "000100001100000111100001011101001111100100100110101111101101001110011110211212212211111222212122211111211222112122121222111211122212112221212112111111111111111111111111", "positions_angstrom": [[8.595, 2.858, 5.063], [7.49, 2.323, 7.374], [4.572, 2.184, 7.658], [4.016, 6.793, 11.27], [8.938, 7.068, 8.315], [7.246, 3.088, 5.964], [4.482, 1.883, 6.069], [7.182, 4.684, 6.247], [7.724, 2.931, 11.409], [5.577, 2.096, 10.164], [0.291, 10.341, 7.728], [3.583, 8.041, 5.611], [9.866, 8.601, 6.022], [5.073, 6.066, 6.176], [10.054, 2.414, 5.666], [9.942, 4.658, 11.435], [2.0, 5.155, 11.837], [4.522, 1.411, 9.124], [4.766, 10.271, 9.419], [5.875, 2.416, 5.385], [7.478, 7.368, 6.213], [3.532, 6.531, 6.215], [8.811, 2.454, 8.296], [4.497, 7.557, 12.6], [6.568, 6.095, 6.75], [8.822, 3.76, 9.206], [4.464, 1.25, 15.286], [5.228, 4.874, 13.618], [2.935, 6.519, 7.736], [3.469, 4.786, 9.71], [10.207, 0.818, 5.328], [3.209, 9.513, 6.199], [6.411, 2.834, 16.634], [0.696, 8.862, 11.078], [0.558, 9.528, 12.527], [0.228, 0.007, 15.727], [8.984, 1.145, 9.213], [2.65, 5.409, 5.402], [6.499, 6.269, 8.371], [2.882, 1.144, 9.348], [4.184, 0.282, 5.824], [2.167, 3.931, 5.943], [0.984, 5.615, 9.45], [8.343, 9.506, 7.84], [10.048, 2.59, 7.276], [7.657, 6.782, 9.376], [6.62, 4.259, 14.105], [9.527, 10.202, 8.738], [7.79, 5.649, 10.541], [0.786, 3.398, 5.239], [3.524, 5.23, 11.262], [5.191, 1.639, 16.654], [10.026, 9.395, 10.052], [1.014, 1.793, 13.702], [0.664, 5.682, 11.052], [2.064, 4.099, 7.577], [3.116, 9.987, 9.279], [3.138, 10.387, 13.062], [1.741, 9.798, 5.604], [8.535, 4.203, 10.725], [8.673, 8.107, 7.046], [3.147, 9.31, 7.801], [2.142, 9.166, 10.289], [5.327, 8.913, 12.081], [6.912, 9.03, 11.433], [3.262, 2.797, 5.538], [2.335, 5.307, 8.648], [7.136, 8.139, 10.106], [7.186, 0.112, 11.131], [6.631, 1.665, 11.36], [0.425, 7.259, 11.31], [0.245, 10.005, 6.138], [4.026, 2.917, 23.87], [5.01, 6.56, 16.355], [2.678, 3.035, 20.085], [1.584, 2.916, 23.931], [9.049, 1.064, 19.836], [2.734, 4.666, 23.505], [9.234, 8.165, 21.916], [3.976, 8.04, 19.83], [0.145, 6.415, 22.406], [9.275, 9.92, 23.866], [5.126, 6.402, 20.366], [5.377, 8.135, 18.385], [7.972, 3.327, 20.07], [4.854, 9.965, 20.224], [5.38, 4.943, 18.31], [9.274, 2.92, 23.869], [6.833, 2.918, 23.923], [2.733, 1.165, 23.504], [6.514, 1.168, 22.105], [7.934, 6.555, 19.462], [7.98, 4.667, 23.497], [3.926, 4.76, 19.849], [1.584, 9.914, 23.929], [0.147, 2.917, 22.4], [9.236, 1.174, 21.913], [1.378, 6.563, 18.409], [3.734, 1.297, 19.759], [10.368, 9.916, 20.311], [4.003, 4.66, 14.642], [7.554, 6.39, 15.776], [2.733, 8.164, 23.506], [5.396, 8.901, 14.812], [1.152, 9.893, 17.583], [5.395, 6.418, 22.396], [6.509, 4.668, 22.106], [7.98, 8.166, 23.498], [7.914, 4.679, 17.704], [8.577, 0.172, 16.318], [3.986, 1.168, 21.919], [9.695, 4.42, 14.992], [6.833, 6.418, 23.922], [4.027, 9.92, 23.876], [9.176, 8.308, 19.646], [3.985, 8.172, 21.919], [6.774, 6.705, 17.719], [7.983, 1.168, 23.496], [1.262, 1.166, 22.114], [0.149, 9.915, 22.399], [2.656, 6.417, 19.963], [9.131, 4.919, 19.681], [2.029, 0.88, 18.735], [5.396, 2.917, 22.397], [9.774, 0.36, 18.011], [10.422, 2.708, 20.047], [4.07, 2.849, 17.192], [1.26, 4.668, 22.119], [1.586, 6.415, 23.937], [4.029, 6.418, 23.873], [10.412, 6.574, 20.234], [6.834, 9.918, 23.924], [7.796, 9.801, 20.076], [2.632, 4.696, 18.203], [9.231, 4.673, 21.914], [3.982, 4.671, 21.916], [9.275, 6.417, 23.878], [7.378, 1.333, 18.72], [1.262, 8.162, 22.117], [6.4, 9.951, 18.571], [5.395, 9.918, 22.4], [7.873, 4.141, 15.647], [2.505, 8.561, 18.55], [6.511, 8.168, 22.107], [7.177, 7.874, 14.465], [3.894, 4.781, 16.611], [5.168, 2.89, 20.121], [8.719, 2.074, 15.586], [2.427, 9.418, 15.867], [2.406, 6.493, 16.544], [7.806, 8.57, 17.814], [4.901, 0.139, 13.766], [1.232, 2.58, 16.702], [1.45, 10.375, 14.079], [3.623, 7.839, 15.617], [1.307, 3.037, 18.584], [0.161, 4.828, 18.371], [8.444, 9.202, 15.094], [0.052, 8.145, 18.05], [4.828, 0.818, 18.11], [0.104, 2.686, 15.131], [5.926, 1.523, 12.814], [6.611, 3.247, 18.641], [5.621, 6.538, 13.366], [3.285, 7.66, 13.65], [7.748, 8.352, 12.631], [4.613, 4.427, 12.165], [6.543, 0.285, 16.578]]}, "structure_after_r2SCAN": {"cell_angstrom": [10.5, 10.5, 29.0], "elements": "O O O O O Si Si O O O O O O O Si O O Si O O O Si Si Si Si O O Si O O O Si O Si O O O O O O O Si O O O Si O Si O O Si Si O O Si O Si O O Si Si O O O Si O Si O O Si O Si O O O O Hf Hf O Hf Hf O O O O O O O O Hf O O Hf Hf O Hf O Hf Hf O O O Hf O Hf Hf O Hf O Hf O O O O Hf O Hf Hf O Hf O Hf O Hf O O O O O O O O O O O O O O O Hf Hf Hf O O Sn Sn O O O O O Sn O Sn Sn Sn O O O O Sn O Sn O O O O O", "tags": "000100001100000111100001011101001111100100100110101111101101001110011110211212212211111222212122211111211222112122121222111211122212112221212112111111111111111111111111", "positions_angstrom": [[8.595, 2.858, 5.063], [7.49, 2.323, 7.374], [4.572, 2.184, 7.658], [3.896, 7.013, 11.157], [8.938, 7.068, 8.315], [7.246, 3.088, 5.964], [4.482, 1.883, 6.069], [7.182, 4.684, 6.247], [7.759, 3.091, 11.302], [5.478, 2.258, 10.169], [0.291, 10.341, 7.728], [3.583, 8.041, 5.611], [9.866, 8.601, 6.022], [5.073, 6.066, 6.176], [10.054, 2.414, 5.666], [9.982, 4.773, 11.402], [2.045, 5.275, 11.856], [4.486, 1.489, 9.131], [4.763, 10.361, 9.377], [5.875, 2.416, 5.385], [7.478, 7.368, 6.213], [3.532, 6.531, 6.215], [8.811, 2.454, 8.296], [4.42, 7.933, 12.368], [6.568, 6.095, 6.75], [8.857, 3.818, 9.144], [4.439, 2.119, 15.132], [5.343, 5.376, 13.462], [2.935, 6.519, 7.736], [3.477, 4.832, 9.716], [10.207, 0.818, 5.328], [3.209, 9.513, 6.199], [6.453, 3.702, 16.416], [0.726, 8.974, 11.074], [0.603, 9.782, 12.462], [0.23, 0.696, 15.482], [9.011, 1.157, 9.213], [2.65, 5.409, 5.402], [6.499, 6.269, 8.371], [2.85, 1.2, 9.326], [4.184, 0.282, 5.824], [2.167, 3.931, 5.943], [1.018, 5.715, 9.468], [8.343, 9.506, 7.84], [10.048, 2.59, 7.276], [7.638, 6.864, 9.345], [6.79, 4.873, 13.899], [9.527, 10.202, 8.738], [7.838, 5.774, 10.525], [0.786, 3.398, 5.239], [3.54, 5.415, 11.217], [5.279, 2.458, 16.459], [10.02, 9.405, 10.051], [0.94, 2.358, 13.397], [0.709, 5.806, 11.069], [2.064, 4.099, 7.577], [3.116, 10.054, 9.244], [3.152, 11.077, 12.855], [1.741, 9.798, 5.604], [8.595, 4.335, 10.644], [8.673, 8.107, 7.046], [3.147, 9.31, 7.801], [2.164, 9.253, 10.287], [5.275, 9.198, 11.806], [6.83, 9.266, 11.199], [3.262, 2.797, 5.538], [2.335, 5.307, 8.648], [7.083, 8.261, 9.96], [7.147, 0.337, 10.932], [6.652, 1.874, 11.255], [0.492, 7.38, 11.384], [0.245, 10.005, 6.138], [4.141, 3.856, 23.592], [5.022, 7.335, 16.136], [2.766, 3.959, 19.847], [1.7, 3.855, 23.653], [9.144, 1.981, 19.56], [2.849, 5.604, 23.227], [9.349, 9.104, 21.638], [4.074, 8.962, 19.552], [0.261, 7.354, 22.128], [9.39, 10.859, 23.588], [5.233, 7.336, 20.082], [5.491, 9.012, 18.102], [8.081, 4.209, 19.853], [4.971, 10.868, 19.967], [5.527, 5.826, 18.084], [9.389, 3.858, 23.591], [6.948, 3.856, 23.646], [2.848, 2.104, 23.226], [6.629, 2.107, 21.827], [8.064, 7.458, 19.149], [8.095, 5.606, 23.22], [4.029, 5.676, 19.595], [1.7, 10.852, 23.651], [0.262, 3.856, 22.122], [9.352, 2.112, 21.635], [1.46, 7.452, 18.135], [3.846, 2.238, 19.487], [10.493, 10.829, 20.033], [4.139, 5.168, 14.514], [7.596, 7.151, 15.579], [2.848, 9.103, 23.228], [5.386, 9.578, 14.647], [1.24, 10.79, 17.336], [5.511, 7.356, 22.118], [6.625, 5.607, 21.829], [8.096, 9.105, 23.22], [8.07, 5.474, 17.492], [8.623, 0.847, 16.05], [4.101, 2.107, 21.641], [9.818, 5.112, 14.722], [6.949, 7.357, 23.644], [4.142, 10.859, 23.598], [9.303, 9.23, 19.381], [4.1, 9.11, 21.641], [6.853, 7.569, 17.492], [8.098, 2.107, 23.218], [1.377, 2.105, 21.837], [0.264, 10.854, 22.122], [2.768, 7.328, 19.664], [9.254, 5.792, 19.41], [2.125, 1.79, 18.5], [5.511, 3.856, 22.119], [9.841, 1.218, 17.758], [10.522, 3.634, 19.75], [4.166, 3.657, 17.134], [1.375, 5.607, 21.841], [1.702, 7.354, 23.659], [4.144, 7.356, 23.595], [10.517, 7.484, 19.952], [6.95, 10.857, 23.646], [7.911, 10.696, 19.819], [2.732, 5.569, 17.952], [9.346, 5.612, 21.636], [4.098, 5.61, 21.638], [9.39, 7.355, 23.6], [7.428, 2.223, 18.506], [1.377, 9.1, 21.839], [6.495, 10.83, 18.336], [5.51, 10.857, 22.123], [8.018, 4.878, 15.446], [2.618, 9.462, 18.247], [6.627, 9.107, 21.829], [7.155, 8.548, 14.222], [4.018, 5.553, 16.414], [5.28, 3.807, 19.877], [8.796, 2.817, 15.423], [2.482, 10.209, 15.576], [2.39, 7.29, 16.268], [7.927, 9.52, 17.494], [4.819, 0.823, 13.757], [1.288, 3.334, 16.443], [1.42, 10.961, 13.805], [3.613, 8.569, 15.359], [1.431, 3.906, 18.303], [0.284, 5.707, 18.099], [8.337, 10.004, 14.706], [0.16, 9.05, 17.781], [4.893, 1.594, 17.865], [0.174, 3.351, 14.85], [6.135, 1.825, 12.782], [6.728, 4.129, 18.416], [5.568, 7.03, 13.206], [3.258, 8.243, 13.431], [7.744, 8.644, 12.384], [4.738, 4.748, 12.085], [6.595, 1.164, 16.321]]}, "run_times": ["melt and quench of 2 cells with the learned potential PET-MAD, 64 runs (168 atoms): 2,210 to 6,397 s each on 4 vCPUs (AMD EPYC, Intel Xeon).", "r²SCAN relaxation, 126 runs (168 atoms): 108 to 1,826 s each on 16 vCPUs (AMD EPYC, Intel Xeon).", "HSE06 single point, 4 runs (168 atoms): 455 to 894 s each on 16 vCPUs (AMD EPYC, Intel Xeon)."]}